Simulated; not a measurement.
{"series": "H replaced by Br, on diamond(100)-(2×1), with one H on each dimer atom", "what_changes": "the coverage", "about": "These values are gathered from the members' own records, and the series may have further members that aren't given here. A pair of members is compared in the methods that have both. The methods disagree on it if two put it in opposite orders, each by more than any stated margin, and it's otherwise too close to tell if one is within that margin. Signs are counted likewise. A percentage is null where the mean size is within the margin. Agreement between methods doesn't show that they're right.", "quantities": [{"quantity": "the mean energy of H(surface) + HBr(g) → Br(surface) + H₂(g), in eV", "methods_and_checks": ["r²SCAN+rVV10, on the lowest structures that a search on learned potentials and DFT's relaxations found. A mean or a change counts from the starting surface. RPBE, rev-vdW-DF2 and HSE06 are single points on the r²SCAN+rVV10 structures and lattice, and of those only rev-vdW-DF2 has dispersion. The cell keeps the untreated lattice, so a modified layer can be strained. Energies have no zero-point, thermal or spin–orbit terms, and none is a barrier. Against measurements, r²SCAN+rVV10 overbound atoms on metals by a mean 12% of their bonds (28% for halogens), where RPBE erred by 5%, and its shifts of levels were off by 38%. Both missed our marks. No binding energy was checked on a semiconductor."], "members": [{"member": "1.0 per nm², or 1/16 for each (1×1) cell of the unreconstructed face", "note": "The added atoms lie on the surface, and break none of its back bonds.", "r²SCAN+rVV10": 0.52, "RPBE": 0.92, "rev-vdW-DF2": 0.48, "HSE06": 0.85}, {"member": "4.0 per nm², or 1/4 for each (1×1) cell of the unreconstructed face", "note": "The added atoms lie on the surface, and break none of its back bonds.", "r²SCAN+rVV10": 0.56, "RPBE": 0.98, "rev-vdW-DF2": 0.51, "HSE06": 0.9}, {"member": "7.9 per nm², or 1/2 for each (1×1) cell of the unreconstructed face", "note": "The added atoms lie on the surface, and break none of its back bonds.", "r²SCAN+rVV10": 0.78, "RPBE": 1.3, "rev-vdW-DF2": 0.73, "HSE06": 1.15}, {"member": "11.9 per nm², or 3/4 for each (1×1) cell of the unreconstructed face", "note": "Back bonds broken in the cell, besides those of the atoms that were exchanged: 32. Added atoms that lie beneath a neighbour: 0. Atoms other than H, N, O, S and halogens that lie over 1.2 Å from the starting places that they best match: 30 C (up to 3.6 Å; 16 lifted by over 1.5 Å, and at most 3.3). With so many moved, another matching of the atoms could give far fewer broken and new bonds. New bonds among the surface's own atoms: 16 C–C.", "r²SCAN+rVV10": 1.76, "RPBE": 1.89, "rev-vdW-DF2": 1.72, "HSE06": 2.19}, {"member": "15.8 per nm², or 1 for each (1×1) cell of the unreconstructed face", "note": "Back bonds broken in the cell, besides those of the atoms that were exchanged: 20. Added atoms that lie beneath a neighbour: 0. Atoms other than H, N, O, S and halogens that lie over 1.2 Å from the starting places that they best match: 16 C (up to 3.9 Å; 16 lifted by over 1.5 Å, and at most 3.3). With so many moved, another matching of the atoms could give far fewer broken and new bonds. New bonds among the surface's own atoms: 8 C–C.", "r²SCAN+rVV10": 2.11, "RPBE": 2.39, "rev-vdW-DF2": 2.01, "HSE06": 2.54}], "agreement": {"margin": 0.03, "all methods": {"on_each_member's_sign": {"agree": 5, "disagree": 0}, "on_each_pair's_order": {"agree": 9, "disagree": 0, "too_close_to_tell": 1}}, "RPBE against r²SCAN+rVV10": {"on_each_member's_sign": {"agree": 5, "disagree": 0}, "on_each_pair's_order": {"agree": 10, "disagree": 0}, "mean_difference": 0.35, "mean_absolute_difference_as_percent_of_the_mean_size": 30.5, "mean_absolute_difference_in_changes_between_members_as_percent_of_their_mean_size": 21.0}, "rev-vdW-DF2 against r²SCAN+rVV10": {"on_each_member's_sign": {"agree": 5, "disagree": 0}, "on_each_pair's_order": {"agree": 9, "disagree": 0, "too_close_to_tell": 1}, "mean_difference": -0.056, "mean_absolute_difference_as_percent_of_the_mean_size": 4.9, "mean_absolute_difference_in_changes_between_members_as_percent_of_their_mean_size": 3.0}, "HSE06 against r²SCAN+rVV10": {"on_each_member's_sign": {"agree": 5, "disagree": 0}, "on_each_pair's_order": {"agree": 10, "disagree": 0}, "mean_difference": 0.38, "mean_absolute_difference_as_percent_of_the_mean_size": 33.2, "mean_absolute_difference_in_changes_between_members_as_percent_of_their_mean_size": 6.6}}}, {"quantity": "the rise of the vacuum level over the slab's inside, in eV", "methods_and_checks": [{"for": ["1.0 per nm², or 1/16 for each (1×1) cell of the unreconstructed face", "4.0 per nm², or 1/4 for each (1×1) cell of the unreconstructed face", "7.9 per nm², or 1/2 for each (1×1) cell of the unreconstructed face"], "about": "r²SCAN+rVV10, on the lowest structures that a search on learned potentials and DFT's relaxations found. A mean or a change counts from the starting surface. RPBE, rev-vdW-DF2 and HSE06 are single points on the r²SCAN+rVV10 structures and lattice, and of those only rev-vdW-DF2 has dispersion. The cell keeps the untreated lattice, so a modified layer can be strained. Energies have no zero-point, thermal or spin–orbit terms, and none is a barrier. Against measurements, r²SCAN+rVV10 overbound atoms on metals by a mean 12% of their bonds (28% for halogens), where RPBE erred by 5%, and its shifts of levels were off by 38%. Both missed our marks. No binding energy was checked on a semiconductor."}, {"for": ["11.9 per nm², or 3/4 for each (1×1) cell of the unreconstructed face", "15.8 per nm², or 1 for each (1×1) cell of the unreconstructed face"], "about": "r²SCAN+rVV10, on the lowest structures that a search on learned potentials and DFT's relaxations found. A mean or a change counts from the starting surface. RPBE, rev-vdW-DF2 and HSE06 are single points on the r²SCAN+rVV10 structures and lattice, and of those only rev-vdW-DF2 has dispersion. The cell keeps the untreated lattice, so a modified layer can be strained. Energies have no zero-point, thermal or spin–orbit terms, and none is a barrier. Against measurements, r²SCAN+rVV10 overbound atoms on metals by a mean 12% of their bonds (28% for halogens), where RPBE erred by 5%, and its shifts of levels were off by 38%. Both missed our marks. No binding energy was checked on a semiconductor. A rebuilt layer's shift of levels depends on the structure that its search ended in, which all the methods share. In 76 such layers a second search moved it by a mean 22% (0.24 eV) in r²SCAN+rVV10, and by up to 2 eV, with a change of sign. It moved 78 plain overlayers' shifts by a mean 4%, and seven of those by 0.05 to 0.5 eV."}], "members": [{"member": "1.0 per nm², or 1/16 for each (1×1) cell of the unreconstructed face", "r²SCAN+rVV10": 0.47, "RPBE": 0.45, "rev-vdW-DF2": 0.43, "HSE06": 0.48}, {"member": "4.0 per nm², or 1/4 for each (1×1) cell of the unreconstructed face", "r²SCAN+rVV10": 1.51, "RPBE": 1.44, "rev-vdW-DF2": 1.39, "HSE06": 1.52}, {"member": "7.9 per nm², or 1/2 for each (1×1) cell of the unreconstructed face", "r²SCAN+rVV10": 2.07, "RPBE": 1.94, "rev-vdW-DF2": 1.89, "HSE06": 2.07}, {"member": "11.9 per nm², or 3/4 for each (1×1) cell of the unreconstructed face", "r²SCAN+rVV10": 2.01, "RPBE": 1.89, "rev-vdW-DF2": 1.81, "HSE06": 2.06}, {"member": "15.8 per nm², or 1 for each (1×1) cell of the unreconstructed face", "r²SCAN+rVV10": 2.16, "RPBE": 2.02, "rev-vdW-DF2": 1.96, "HSE06": 2.21}], "agreement": {"margin": 0.03, "all methods": {"on_each_member's_sign": {"agree": 5, "disagree": 0}, "on_each_pair's_order": {"agree": 9, "disagree": 0, "too_close_to_tell": 1}}, "RPBE against r²SCAN+rVV10": {"on_each_member's_sign": {"agree": 5, "disagree": 0}, "on_each_pair's_order": {"agree": 10, "disagree": 0}, "mean_difference": -0.096, "mean_absolute_difference_as_percent_of_the_mean_size": 5.8, "mean_absolute_difference_in_changes_between_members_as_percent_of_their_mean_size": 7.6}, "rev-vdW-DF2 against r²SCAN+rVV10": {"on_each_member's_sign": {"agree": 5, "disagree": 0}, "on_each_pair's_order": {"agree": 10, "disagree": 0}, "mean_difference": -0.148, "mean_absolute_difference_as_percent_of_the_mean_size": 9.0, "mean_absolute_difference_in_changes_between_members_as_percent_of_their_mean_size": 10.2}, "HSE06 against r²SCAN+rVV10": {"on_each_member's_sign": {"agree": 5, "disagree": 0}, "on_each_pair's_order": {"agree": 9, "disagree": 0, "too_close_to_tell": 1}, "mean_difference": 0.024, "mean_absolute_difference_as_percent_of_the_mean_size": 1.5, "mean_absolute_difference_in_changes_between_members_as_percent_of_their_mean_size": 3.6}}}, {"quantity": "the energy to take off CBr(g), in eV", "methods_and_checks": ["r²SCAN+rVV10. Each value is one local removal from the lowest structure that a search found, with ligands from within 5 Å. What stays behind was only relaxed, so a value is an upper bound, and can jump by several eV between members with the atom that was within reach and how well its hole heals. All the methods share those structures, so their agreement doesn't make such a jump a trend in etching. None has been checked against a measurement. RPBE, rev-vdW-DF2 and HSE06 are single points on the r²SCAN+rVV10 structures and lattice, and of those only rev-vdW-DF2 has dispersion. The cell keeps the untreated lattice, so a modified layer can be strained. Energies have no zero-point, thermal or spin–orbit terms, and none is a barrier."], "members": [{"member": "1.0 per nm², or 1/16 for each (1×1) cell of the unreconstructed face", "note": "Bonds cut: 3 C–C. It had 1 of its 1 ligand already.", "r²SCAN+rVV10": 9.39, "RPBE": 8.17, "rev-vdW-DF2": 9.31, "HSE06": 9.58}, {"member": "4.0 per nm², or 1/4 for each (1×1) cell of the unreconstructed face", "note": "Bonds cut: 3 C–C. It had 1 of its 1 ligand already.", "r²SCAN+rVV10": 9.39, "RPBE": 8.12, "rev-vdW-DF2": 9.33, "HSE06": 9.55}, {"member": "7.9 per nm², or 1/2 for each (1×1) cell of the unreconstructed face", "note": "Bonds cut: 3 C–C. It had 1 of its 1 ligand already.", "r²SCAN+rVV10": 9.01, "RPBE": 7.47, "rev-vdW-DF2": 8.92, "HSE06": 9.06}], "agreement": {"margin": 0.03, "all methods": {"on_each_member's_sign": {"agree": 3, "disagree": 0}, "on_each_pair's_order": {"agree": 2, "disagree": 0, "too_close_to_tell": 1}}, "RPBE against r²SCAN+rVV10": {"on_each_member's_sign": {"agree": 3, "disagree": 0}, "on_each_pair's_order": {"agree": 2, "disagree": 0, "too_close_to_tell": 1}, "mean_difference": -1.34, "mean_absolute_difference_as_percent_of_the_mean_size": 14.5, "mean_absolute_difference_in_changes_between_members_as_percent_of_their_mean_size": 84.2}, "rev-vdW-DF2 against r²SCAN+rVV10": {"on_each_member's_sign": {"agree": 3, "disagree": 0}, "on_each_pair's_order": {"agree": 2, "disagree": 0, "too_close_to_tell": 1}, "mean_difference": -0.0767, "mean_absolute_difference_as_percent_of_the_mean_size": 0.8, "mean_absolute_difference_in_changes_between_members_as_percent_of_their_mean_size": 7.9}, "HSE06 against r²SCAN+rVV10": {"on_each_member's_sign": {"agree": 3, "disagree": 0}, "on_each_pair's_order": {"agree": 2, "disagree": 0, "too_close_to_tell": 1}, "mean_difference": 0.133, "mean_absolute_difference_as_percent_of_the_mean_size": 1.4, "mean_absolute_difference_in_changes_between_members_as_percent_of_their_mean_size": 36.8}}}, {"quantity": "the energy to take off CBr₂(g), in eV", "methods_and_checks": ["r²SCAN+rVV10. Each value is one local removal from the lowest structure that a search found, with ligands from within 5 Å. What stays behind was only relaxed, so a value is an upper bound, and can jump by several eV between members with the atom that was within reach and how well its hole heals. All the methods share those structures, so their agreement doesn't make such a jump a trend in etching. None has been checked against a measurement. RPBE, rev-vdW-DF2 and HSE06 are single points on the r²SCAN+rVV10 structures and lattice, and of those only rev-vdW-DF2 has dispersion. The cell keeps the untreated lattice, so a modified layer can be strained. Energies have no zero-point, thermal or spin–orbit terms, and none is a barrier."], "members": [{"member": "4.0 per nm², or 1/4 for each (1×1) cell of the unreconstructed face", "note": "Bonds cut: 3 C–C, 1 C–H and 2 C–Br. It had none of its 2 ligands, and took 2 from other atoms.", "r²SCAN+rVV10": 9.8, "RPBE": 8.19, "rev-vdW-DF2": 9.77, "HSE06": 9.63}, {"member": "7.9 per nm², or 1/2 for each (1×1) cell of the unreconstructed face", "note": "Bonds cut: 3 C–C, 1 C–H and 2 C–Br. It had none of its 2 ligands, and took 2 from other atoms.", "r²SCAN+rVV10": 8.42, "RPBE": 6.27, "rev-vdW-DF2": 8.3, "HSE06": 8.17}, {"member": "11.9 per nm², or 3/4 for each (1×1) cell of the unreconstructed face", "note": "Bonds cut: 2 C–C. It had 2 of its 2 ligands already.", "r²SCAN+rVV10": 5.97, "RPBE": 3.5, "rev-vdW-DF2": 5.62, "HSE06": 5.44}, {"member": "15.8 per nm², or 1 for each (1×1) cell of the unreconstructed face", "note": "Bonds cut: 2 C–C. It had 2 of its 2 ligands already. Its own record lists a doubt.", "r²SCAN+rVV10": 5.33, "RPBE": 2.6, "rev-vdW-DF2": 5.34, "HSE06": 4.96}], "agreement": {"margin": 0.03, "all methods": {"on_each_member's_sign": {"agree": 4, "disagree": 0}, "on_each_pair's_order": {"agree": 6, "disagree": 0}}, "RPBE against r²SCAN+rVV10": {"on_each_member's_sign": {"agree": 4, "disagree": 0}, "on_each_pair's_order": {"agree": 6, "disagree": 0}, "mean_difference": -2.24, "mean_absolute_difference_as_percent_of_the_mean_size": 30.4, "mean_absolute_difference_in_changes_between_members_as_percent_of_their_mean_size": 23.2}, "rev-vdW-DF2 against r²SCAN+rVV10": {"on_each_member's_sign": {"agree": 4, "disagree": 0}, "on_each_pair's_order": {"agree": 6, "disagree": 0}, "mean_difference": -0.123, "mean_absolute_difference_as_percent_of_the_mean_size": 1.7, "mean_absolute_difference_in_changes_between_members_as_percent_of_their_mean_size": 7.4}, "HSE06 against r²SCAN+rVV10": {"on_each_member's_sign": {"agree": 4, "disagree": 0}, "on_each_pair's_order": {"agree": 6, "disagree": 0}, "mean_difference": -0.33, "mean_absolute_difference_as_percent_of_the_mean_size": 4.5, "mean_absolute_difference_in_changes_between_members_as_percent_of_their_mean_size": 7.6}}}, {"quantity": "the energy to take off CBr₄(g), in eV", "methods_and_checks": ["r²SCAN+rVV10. Each value is one local removal from the lowest structure that a search found, with ligands from within 5 Å. What stays behind was only relaxed, so a value is an upper bound, and can jump by several eV between members with the atom that was within reach and how well its hole heals. All the methods share those structures, so their agreement doesn't make such a jump a trend in etching. None has been checked against a measurement. RPBE, rev-vdW-DF2 and HSE06 are single points on the r²SCAN+rVV10 structures and lattice, and of those only rev-vdW-DF2 has dispersion. The cell keeps the untreated lattice, so a modified layer can be strained. Energies have no zero-point, thermal or spin–orbit terms, and none is a barrier."], "members": [{"member": "4.0 per nm², or 1/4 for each (1×1) cell of the unreconstructed face", "note": "Bonds cut: 3 C–C, 1 C–H and 4 C–Br. It had none of its 4 ligands, and took 4 from other atoms.", "r²SCAN+rVV10": 12.44, "RPBE": 10.53, "rev-vdW-DF2": 12.96, "HSE06": 12.0}, {"member": "7.9 per nm², or 1/2 for each (1×1) cell of the unreconstructed face", "note": "Bonds cut: 3 C–C, 1 C–H and 4 C–Br. It had none of its 4 ligands, and took 4 from other atoms.", "r²SCAN+rVV10": 9.06, "RPBE": 6.02, "rev-vdW-DF2": 8.88, "HSE06": 8.19}, {"member": "11.9 per nm², or 3/4 for each (1×1) cell of the unreconstructed face", "note": "Bonds cut: 2 C–C and 3 C–Br. It had 1 of its 4 ligands, and took 3 from other atoms.", "r²SCAN+rVV10": 4.56, "RPBE": 1.6, "rev-vdW-DF2": 4.42, "HSE06": 3.47}, {"member": "15.8 per nm², or 1 for each (1×1) cell of the unreconstructed face", "note": "Bonds cut: 3 C–Br and 2 C–C. It had 1 of its 4 ligands, and took 3 from other atoms.", "r²SCAN+rVV10": 2.42, "RPBE": -1.56, "rev-vdW-DF2": 2.63, "HSE06": 1.29}], "agreement": {"margin": 0.03, "all methods": {"on_each_member's_sign": {"agree": 3, "disagree": 1}, "on_each_pair's_order": {"agree": 6, "disagree": 0}}, "RPBE against r²SCAN+rVV10": {"on_each_member's_sign": {"agree": 3, "disagree": 1}, "on_each_pair's_order": {"agree": 6, "disagree": 0}, "mean_difference": -2.97, "mean_absolute_difference_as_percent_of_the_mean_size": 41.7, "mean_absolute_difference_in_changes_between_members_as_percent_of_their_mean_size": 18.2}, "rev-vdW-DF2 against r²SCAN+rVV10": {"on_each_member's_sign": {"agree": 4, "disagree": 0}, "on_each_pair's_order": {"agree": 6, "disagree": 0}, "mean_difference": 0.103, "mean_absolute_difference_as_percent_of_the_mean_size": 3.7, "mean_absolute_difference_in_changes_between_members_as_percent_of_their_mean_size": 7.1}, "HSE06 against r²SCAN+rVV10": {"on_each_member's_sign": {"agree": 4, "disagree": 0}, "on_each_pair's_order": {"agree": 6, "disagree": 0}, "mean_difference": -0.882, "mean_absolute_difference_as_percent_of_the_mean_size": 12.4, "mean_absolute_difference_in_changes_between_members_as_percent_of_their_mean_size": 6.6}}}]}